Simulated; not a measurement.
{"formula": "BaLaS2F", "space_group": "P4/nmm", "property": "spin–orbit splittings at the band edges", "method": {"name": "r²SCAN with spin–orbit coupling", "program": "dft", "known_error": "In our tests on 11 semiconductors with no atom heavier than tellurium, r²SCAN's split-off energies were typically 5% under the measured ones (in Carrier and Wei, arXiv:cond-mat/0403409), while its gaps are usually too narrow, and its spin splittings have had only one test against measurement (Sakano et al., arXiv:1205.3005)."}, "notes": ["The bands, and so the gap, were made self-consistent with spin–orbit coupling, with no atom moved.", "The crystal has an inversion, which with time reversal keeps every level twofold, so no band's spins are split."], "caution": "The crystal's structure or ground state is in some doubt; see the notes after the results.", "structure": {"origin_choice": 2, "cell": {"a": 4.214, "c": 14.497}, "sites": [["Ba", "2c", 0.25, 0.25, 0.1072], ["La", "2c", 0.25, 0.25, 0.6208], ["S", "2c", 0.25, 0.25, 0.4071], ["S", "2c", 0.25, 0.25, 0.7996], ["F", "2a", 0.75, 0.25, 0]], "relaxed_in": "r²SCAN+rVV10", "starting_structure": "a calculated one from the Alexandria database"}, "values": {"r²SCAN_gap_without_the_coupling_eV": 0.8, "r²SCAN_gap_with_the_coupling_eV": 0.75, "valence_top_at": "Γ", "conduction_bottom_at": "Γ", "valence_spin_splitting_meV": 0, "valence_spin_splitting_coefficient_α_eV_Å": 0, "conduction_spin_splitting_meV": 0, "conduction_spin_splitting_coefficient_α_eV_Å": 0}, "ground_state": {"method": "r²SCAN+rVV10", "program": "dft", "energy_above_hull_meV_per_atom": 115, "magnetic_order": "none"}, "notes_on_the_results": {"notes": ["Without the coupling, neither edge is a threefold level that lies clear of the other bands, so no split-off energy is given.", "The remaining notes are on the crystal's structure and ground state.", "At its size, the gap in r²SCAN+rVV10 is typically 20 to 40% too narrow, by our tests, and can be under half the real one."]}, "run_times": {"this_property": ["r²SCAN single point, 2 runs (10 atoms): 7 s (32 k-points) and 14 s (243 k-points) on 4 vCPUs (AMD EPYC).", "r²SCAN single point with band energies (10 atoms, 128 k-points, bands at 78 k-points): 8 s on 16 vCPUs (AMD EPYC).", "r²SCAN single point with band energies (10 atoms, 128 k-points, bands at 3 k-points): 14 s on 4 vCPUs (AMD EPYC).", "r²SCAN+SOC single point with band energies (10 atoms, 64 k-points, with a search for the band edges over many further k-points): 11 s on 16 vCPUs (AMD EPYC).", "Together these used 7.4 vCPU-minutes."]}}